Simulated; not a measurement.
{"material": "amorphous SiO₂/largely crystalline HfO₂ with an oxide layer of 75% Sc and 25% Be", "family": "dipole layers between amorphous silica and largely crystalline hafnia", "design": {"dopant": "Be", "codopant": "Sc", "share": 75}, "added_cations_1e14_per_cm2": {"Be": 1.81, "Sc": 5.44}, "method": "Learned potentials made this structure. NEP89 quenched the two films, and PET-MAD relaxed them, and then, with every mass set to 25 u, melted the middle of the stack at 5000 K, held it at 3200 K for 4.5 ps, cooled it to 1400 K in 9 ps and then to 100 K, and relaxed it. r²SCAN at 500 eV (PAW, Γ point, dipole correction) then relaxed it for up to 12 steps, towards 0.12 eV/Å. Atoms tagged 0 stayed where the potentials put them, and those tagged 2 moved as one body. The undoped stacks' and crystalline oxides' values were calculated beforehand in the DFT code, with the same PAW files. A threshold shift is the vacuum step of a blank, which is the same stack with a layer of HfO₂, less this stack's.", "check_against_measurements": "This method missed its check: for six elements, differences between mean shifts were 0.32 V off, where 0.25 was allowed and predicting no change gives 0.44. That supports a large change's direction, and not its size. The other quantities are unchecked. No measured shift was compared for Be. Measured with Sc alone, in other stacks: −0.05 V for a whole film of its oxide, with fixed charge taken out (Adachi et al., ECS Transactions 11(4), 157, 2007).", "limits": "There is no silicon channel, gate metal or fixed charge, and the layer was put at the interface by hand. The potentials have no explicit long-range electrostatics. PET-MAD's energies favour large dipoles more than r²SCAN's do, so it probably exaggerates differences between layers. The slab's free faces can set its gap. The melt's height is fixed by an assumed volume for each oxide, which the added thickness mostly repeats.", "note": "This is one small glass. Its step scatters from glass to glass by 0.6 to 1.2 V, depending on the layer, so only the mean of many is a prediction. A state's shares are as the DFT code divides it among the atoms, and another division would give other shares.", "zero_of_the_shifts": "The blank only adds HfO₂ to HfO₂, which should shift nothing, yet its vacuum step lies 0.26 ± 0.05 V from that of the stack with no layer, for an unknown cause. So the zero of these shifts is unsure by about that much, and those from the blank were mostly more negative than the measured ones. This layer's mean shift is negative from the blank and positive from the stack with no layer, so the calculation doesn't show which way it moves a threshold.", "threshold_shift_of_all_cells_V": {"mean": -0.103, "standard_error": 0.061, "cells": 128, "mean_from_the_stack_with_no_layer": 0.162}, "r2SCAN": {"vacuum_step_hafnia_less_silica_eV": 0.078, "slab_gap_eV": 3.82, "highest_filled_state_shares": {"O": 0.94, "Si": 0.0, "Hf": 0.06, "Sc": 0.0, "Be": 0.0}, "lowest_empty_state_shares": {"O": 0.2, "Si": 0.02, "Hf": 0.04, "Sc": 0.73, "Be": 0.01}, "threshold_shift_V": -1.495, "largest_force_left_eV_per_angstrom": 0.081, "dopants": {"Be": {"effective_coordination_number": 3.36, "oxygen_bond_angstrom": 1.583, "share_of_its_oxygens_on_Si": 0.29, "share_of_its_oxygens_on_Hf": 0.57}, "Sc": {"effective_coordination_number": 4.88, "oxygen_bond_angstrom": 2.065, "share_of_its_oxygens_on_Si": 0.5, "share_of_its_oxygens_on_Hf": 0.5}}, "Si_O_Si_bridges": 42, "oxygens_on_one_Si": 12, "O_O_bonds": 0}, "structure_from_the_learned_potentials": {"cell_angstrom": [10.5, 10.5, 29.0], "elements": "O O O O O O Si O O O O O Si Si O O Si O O Si O O Si Si O O O Si O Si Si O O O O O Si O O O Si O O Si Si Si O Si Si Si Si Si O O Si Si O O O O O Si O O Si O O O O O O O Hf O Hf Hf O Hf Hf Hf O Hf O O O O O O O Hf Hf O Hf Hf O O O O Hf O O O Hf O O O O Hf O O O O O Hf O O O Hf Hf Hf O Hf O O O Hf Hf O O O O O O O O O O Hf Hf O O O Hf O O O O O Sc Sc Sc Be O Sc O O O O O Sc Be O Sc", "tags": "1101110100001111010000111111010101100110101000101111100111111001100000012111212122221221212121112122112121121112211121111222212211221222212111221111111111111111111", "positions_angstrom": [[8.522, 1.714, 12.351], [3.75, 9.622, 12.565], [5.738, 10.232, 6.54], [3.044, 5.771, 13.523], [2.095, 5.47, 11.026], [4.375, 1.072, 10.976], [6.43, 6.566, 7.769], [6.978, 6.845, 17.773], [1.25, 0.537, 7.654], [0.655, 1.933, 5.533], [3.642, 8.702, 6.979], [6.142, 5.999, 9.29], [2.695, 2.796, 13.383], [5.176, 6.856, 10.265], [10.06, 1.335, 9.346], [6.054, 0.635, 12.958], [0.728, 7.141, 8.17], [2.252, 1.885, 9.674], [9.621, 7.134, 5.623], [8.644, 1.46, 8.508], [10.139, 5.967, 7.927], [3.02, 0.403, 5.861], [3.331, 5.176, 12.036], [7.008, 1.943, 13.158], [9.08, 4.082, 11.129], [6.662, 3.077, 11.995], [7.803, 6.227, 11.754], [10.406, 8.286, 16.507], [0.461, 9.756, 5.428], [6.975, 7.49, 12.341], [0.999, 1.764, 8.69], [4.626, 5.827, 11.365], [2.16, 6.698, 7.517], [0.788, 7.376, 9.763], [6.981, 2.422, 14.688], [4.944, 6.432, 7.054], [1.363, 0.512, 6.037], [7.787, 2.327, 9.62], [8.123, 8.53, 12.897], [7.773, 0.113, 8.282], [3.309, 0.646, 9.83], [8.379, 9.39, 6.111], [2.918, 3.375, 14.902], [7.14, 9.61, 7.168], [4.124, 10.233, 6.918], [3.674, 7.267, 7.689], [3.64, 1.443, 13.602], [10.28, 2.947, 6.518], [1.111, 6.728, 11.173], [8.617, 8.857, 14.41], [2.219, 9.472, 11.976], [8.043, 2.851, 11.123], [10.386, 6.254, 12.11], [0.056, 8.493, 7.574], [9.87, 8.713, 6.121], [4.501, 0.546, 12.51], [1.07, 10.264, 12.739], [1.81, 7.87, 12.13], [3.502, 3.593, 12.23], [10.12, 8.118, 14.841], [2.129, 0.046, 16.1], [9.252, 5.818, 6.571], [8.962, 2.128, 7.056], [6.051, 7.988, 11.057], [9.039, 5.317, 12.216], [9.746, 4.379, 5.927], [3.961, 7.389, 9.285], [6.796, 8.162, 7.832], [7.65, 5.815, 6.976], [4.055, 0.388, 8.412], [0.745, 3.134, 7.834], [2.428, 9.887, 10.398], [5.174, 6.735, 22.042], [10.182, 1.748, 17.886], [5.522, 0.362, 18.091], [8.651, 5.74, 18.298], [5.173, 2.851, 23.515], [6.748, 8.115, 19.481], [3.423, 4.147, 23.145], [3.46, 8.947, 16.342], [1.674, 2.852, 23.518], [6.925, 9.398, 23.143], [10.424, 0.368, 21.757], [6.923, 2.898, 21.561], [4.812, 2.421, 17.231], [5.176, 8.103, 23.513], [5.173, 0.044, 23.567], [5.247, 1.865, 19.756], [3.422, 2.896, 21.56], [1.714, 6.199, 18.083], [3.424, 9.398, 23.143], [10.132, 9.79, 17.023], [6.921, 4.147, 23.145], [10.313, 2.995, 19.452], [5.217, 9.526, 19.705], [5.541, 5.062, 15.931], [3.424, 0.37, 21.753], [2.296, 2.361, 17.432], [8.672, 6.734, 22.043], [10.427, 8.148, 21.556], [1.666, 1.994, 19.815], [6.914, 9.388, 17.833], [10.424, 9.395, 23.144], [0.335, 4.742, 18.452], [3.425, 5.62, 21.756], [8.381, 4.352, 16.669], [3.363, 4.79, 18.767], [1.673, 6.734, 22.041], [8.912, 10.444, 14.53], [3.452, 0.106, 18.361], [8.626, 4.208, 19.616], [8.674, 8.102, 23.514], [8.673, 0.044, 23.572], [7.105, 2.861, 19.506], [1.491, 7.877, 16.498], [1.163, 2.57, 13.056], [10.424, 2.895, 21.563], [6.52, 3.454, 16.427], [1.328, 0.527, 17.961], [3.447, 2.83, 19.004], [9.948, 2.138, 15.213], [5.175, 1.484, 22.042], [3.425, 8.147, 21.558], [1.673, 5.293, 23.568], [5.173, 5.294, 23.57], [4.923, 5.985, 17.795], [1.674, 1.484, 22.045], [8.675, 2.853, 23.518], [7.748, 8.317, 15.593], [8.698, 1.715, 19.985], [8.67, 5.293, 23.571], [6.922, 5.62, 21.755], [1.838, 6.983, 19.856], [6.927, 8.148, 21.557], [1.673, 8.102, 23.512], [6.926, 0.372, 21.755], [1.674, 0.043, 23.57], [3.14, 8.877, 19.667], [10.423, 4.148, 23.147], [1.376, 9.669, 19.377], [5.277, 6.8, 19.791], [8.447, 6.964, 19.893], [8.676, 1.485, 22.046], [10.421, 5.62, 21.757], [9.963, 7.043, 17.448], [6.244, 4.352, 18.383], [5.202, 7.697, 16.353], [3.216, 8.057, 14.624], [4.68, 6.543, 14.733], [1.537, 7.056, 14.358], [9.845, 4.115, 15.275], [6.738, 8.149, 16.704], [3.449, 7.722, 18.061], [3.46, 1.59, 15.949], [0.984, 5.289, 15.276], [4.834, 10.465, 16.186], [7.252, 1.751, 17.652], [3.157, 5.72, 16.471], [6.018, 7.08, 13.528], [10.318, 1.148, 13.446], [2.43, 4.728, 15.511], [8.948, 4.751, 13.694], [8.947, 0.925, 16.466]]}, "structure_after_r2SCAN": {"cell_angstrom": [10.5, 10.5, 29.0], "elements": "O O O O O O Si O O O O O Si Si O O Si O O Si O O Si Si O O O Si O Si Si O O O O O Si O O O Si O O Si Si Si O Si Si Si Si Si O O Si Si O O O O O Si O O Si O O O O O O O Hf O Hf Hf O Hf Hf Hf O Hf O O O O O O O Hf Hf O Hf Hf O O O O Hf O O O Hf O O O O Hf O O O O O Hf O O O Hf Hf Hf O Hf O O O Hf Hf O O O O O O O O O O Hf Hf O O O Hf O O O O O Sc Sc Sc Be O Sc O O O O O Sc Be O Sc", "tags": "1101110100001111010000111111010101100110101000101111100111111001100000012111212122221221212121112122112121121112211121111222212211221222212111221111111111111111111", "positions_angstrom": [[8.474, 1.694, 12.312], [3.721, 9.604, 12.534], [5.738, 10.232, 6.54], [3.028, 5.76, 13.451], [2.109, 5.494, 10.939], [4.367, 1.051, 10.953], [6.43, 6.566, 7.769], [6.973, 6.857, 17.692], [1.25, 0.537, 7.654], [0.655, 1.933, 5.533], [3.642, 8.702, 6.979], [6.142, 5.999, 9.29], [2.656, 2.796, 13.336], [5.173, 6.85, 10.262], [10.058, 1.331, 9.338], [6.022, 0.606, 12.929], [0.728, 7.141, 8.17], [2.25, 1.883, 9.668], [9.621, 7.134, 5.623], [8.644, 1.46, 8.508], [10.139, 5.967, 7.927], [3.02, 0.403, 5.861], [3.314, 5.159, 11.975], [6.962, 1.926, 13.113], [9.057, 4.048, 11.088], [6.612, 3.056, 11.944], [7.831, 6.222, 11.679], [10.415, 8.288, 16.438], [0.461, 9.756, 5.428], [7.003, 7.472, 12.294], [0.999, 1.764, 8.69], [4.632, 5.79, 11.332], [2.16, 6.698, 7.517], [0.758, 7.395, 9.753], [6.919, 2.431, 14.626], [4.944, 6.432, 7.054], [1.363, 0.512, 6.037], [7.766, 2.323, 9.59], [8.146, 8.523, 12.825], [7.773, 0.113, 8.282], [3.294, 0.633, 9.821], [8.379, 9.39, 6.111], [2.917, 3.381, 14.839], [7.14, 9.61, 7.168], [4.124, 10.233, 6.918], [3.674, 7.267, 7.689], [3.603, 1.439, 13.544], [10.28, 2.947, 6.518], [1.1, 6.721, 11.149], [8.628, 8.834, 14.347], [2.187, 9.466, 11.953], [8.005, 2.836, 11.099], [10.399, 6.192, 12.077], [0.056, 8.493, 7.574], [9.87, 8.713, 6.121], [4.473, 0.525, 12.485], [1.049, 10.271, 12.706], [1.778, 7.868, 12.105], [3.44, 3.571, 12.151], [10.143, 8.132, 14.767], [2.124, 0.046, 16.028], [9.252, 5.818, 6.571], [8.962, 2.128, 7.056], [6.051, 7.983, 11.035], [9.034, 5.283, 12.173], [9.746, 4.379, 5.927], [3.961, 7.389, 9.285], [6.796, 8.162, 7.832], [7.65, 5.815, 6.976], [4.055, 0.388, 8.412], [0.745, 3.134, 7.834], [2.402, 9.876, 10.369], [5.168, 6.782, 21.955], [10.179, 1.753, 17.815], [5.53, 0.382, 17.993], [8.649, 5.762, 18.226], [5.167, 2.898, 23.429], [6.767, 8.149, 19.388], [3.418, 4.194, 23.059], [3.462, 8.943, 16.262], [1.668, 2.899, 23.431], [6.919, 9.445, 23.056], [10.418, 0.415, 21.67], [6.918, 2.944, 21.474], [4.811, 2.426, 17.16], [5.17, 8.15, 23.426], [5.168, 0.09, 23.481], [5.24, 1.884, 19.679], [3.416, 2.943, 21.474], [1.727, 6.194, 18.013], [3.418, 9.444, 23.056], [10.144, 9.783, 16.964], [6.916, 4.194, 23.059], [10.309, 3.011, 19.373], [5.243, 9.56, 19.601], [5.545, 5.069, 15.85], [3.418, 0.416, 21.667], [2.298, 2.371, 17.355], [8.666, 6.78, 21.957], [10.421, 8.195, 21.47], [1.662, 2.015, 19.73], [6.938, 9.41, 17.707], [10.418, 9.442, 23.058], [0.335, 4.745, 18.362], [3.419, 5.667, 21.67], [8.364, 4.365, 16.603], [3.361, 4.804, 18.678], [1.667, 6.78, 21.954], [8.877, 10.426, 14.491], [3.462, 0.124, 18.271], [8.621, 4.225, 19.525], [8.668, 8.149, 23.428], [8.667, 0.091, 23.486], [7.098, 2.886, 19.437], [1.495, 7.871, 16.432], [1.116, 2.572, 13.05], [10.419, 2.942, 21.477], [6.512, 3.472, 16.359], [1.334, 0.536, 17.892], [3.451, 2.846, 18.931], [9.877, 2.12, 15.176], [5.169, 1.531, 21.956], [3.419, 8.194, 21.472], [1.668, 5.34, 23.482], [5.167, 5.34, 23.483], [4.928, 5.998, 17.72], [1.668, 1.53, 21.958], [8.669, 2.9, 23.431], [7.759, 8.247, 15.503], [8.685, 1.739, 19.896], [8.664, 5.34, 23.485], [6.916, 5.666, 21.669], [1.842, 7.0, 19.765], [6.921, 8.195, 21.471], [1.667, 8.149, 23.425], [6.92, 0.418, 21.668], [1.669, 0.09, 23.484], [3.172, 8.89, 19.575], [10.417, 4.194, 23.06], [1.405, 9.675, 19.296], [5.28, 6.848, 19.699], [8.454, 7.0, 19.802], [8.67, 1.532, 21.96], [10.416, 5.667, 21.671], [9.946, 7.04, 17.346], [6.219, 4.366, 18.309], [5.204, 7.703, 16.262], [3.21, 8.039, 14.553], [4.68, 6.526, 14.662], [1.535, 7.036, 14.331], [9.835, 4.095, 15.24], [6.741, 8.139, 16.616], [3.46, 7.724, 17.971], [3.456, 1.592, 15.887], [0.972, 5.264, 15.214], [4.828, 10.469, 16.099], [7.248, 1.762, 17.574], [3.155, 5.732, 16.368], [6.06, 7.028, 13.473], [10.269, 1.138, 13.435], [2.418, 4.717, 15.457], [8.921, 4.707, 13.641], [8.916, 0.897, 16.464]]}, "run_times": ["melt and quench of 2 cells with the learned potential PET-MAD, 64 runs (163 atoms): 2,626 to 5,977 s each on 4 vCPUs (AMD EPYC, Intel Xeon).", "r²SCAN relaxation, 128 runs (163 atoms): 97 to 1,027 s each on 16 vCPUs (AMD EPYC, Intel Xeon).", "HSE06 single point, 4 runs (163 atoms): 608 to 987 s each on 16 vCPUs (AMD EPYC, Intel Xeon)."]}